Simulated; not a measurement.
{"formula": "CsSbSe2", "space_group": "P2_1/c", "property": "the gap, split-off energies, and Rashba and valley splittings of an insulator", "method": {"name": "a study of the band edges with spin–orbit coupling, starting from the crystal as relaxed in r²SCAN+rVV10", "program": "dft", "settings": {"functional": "r2SCAN"}, "run_in": "r²SCAN with spin–orbit coupling", "as_run": ["The DFT code calculated the crystal again in r²SCAN with spin–orbit coupling, self-consistently and with no atom moved."], "in_general": "The DFT code finds the band edges self-consistently with spin–orbit coupling, on the ground state's structure. A Rashba or other linear coefficient is half the slope at which the spins' branches part, from where time reversal joins them. In r²SCAN, split-off energies lie typically 5% under the measurements in Carrier and Wei (arXiv:cond-mat/0403409). One giant Rashba splitting matches Sakano's photoemission (arXiv:1205.3005). The gaps are too narrow. The DFT code gives the levels and spins. Our own scripts take their differences and slopes, and take the crystal field out of a split-off energy by Hopfield's model."}, "notes": ["The DFT code calculated the crystal again in r²SCAN with spin–orbit coupling, self-consistently and with no atom moved.", "The crystal has an inversion, which with time reversal keeps every level twofold, so no band's spins are split."], "values": {"band_gap_with_spin–orbit_coupling_in_r²SCAN_in_eV": 1.54, "split-off_energy_of_the_valence_edge_in_r²SCAN_in_eV": null, "spin_splitting_at_the_valence_edge_in_r²SCAN_in_meV": 0, "linear_coefficient_of_the_valence_edge's_spin_splitting_in_r²SCAN_in_eV_Å": 0, "share_of_Rashba's_pattern_in_the_valence_edge's_spins_in_r²SCAN_in_%": 0, "share_of_the_valence_edge's_spins_on_one_axis_in_r²SCAN_in_%": null, "overall_share_of_the_valence_edge's_spins_on_one_axis_in_r²SCAN_in_%": null, "split-off_energy_of_the_conduction_edge_in_r²SCAN_in_eV": null, "spin_splitting_at_the_conduction_edge_in_r²SCAN_in_meV": 0, "linear_coefficient_of_the_conduction_edge's_spin_splitting_in_r²SCAN_in_eV_Å": 0, "share_of_Rashba's_pattern_in_the_conduction_edge's_spins_in_r²SCAN_in_%": 0, "share_of_the_conduction_edge's_spins_on_one_axis_in_r²SCAN_in_%": null, "overall_share_of_the_conduction_edge's_spins_on_one_axis_in_r²SCAN_in_%": null, "valley_splitting_of_the_valence_edge_in_r²SCAN_in_meV": 0}, "structure": {"cell": {"a": 7.569, "b": 10.193, "c": 7.477, "beta": 102.74}, "sites": [["Cs", "4e", 0.1655, 0.5614, 0.2881], ["Sb", "4e", 0.4096, 0.1692, 0.369], ["Se", "4e", 0.1725, 0.2477, 0.5453], ["Se", "4e", 0.3233, 0.5699, 0.7964]], "relaxed_in": "r²SCAN+rVV10", "starting_structure": "a measured one from the Crystallography Open Database"}, "notes_on_the_results": {"notes": ["Band gap with the coupling: 1.54 eV, indirect, from a point near k = (0.04, 0, 0.37) to the zone-boundary point k = (0.5, 0, 0), against 1.56 eV without it. Here k is in the reciprocal axes of the conventional cell.", "Without the coupling, neither edge is a threefold level that lies clear of the other bands, so no split-off energy is given."]}, "run_times": {"this_calculation": ["r²SCAN single point (16 atoms, 16 k-points): 9 s on 4 vCPUs (AMD EPYC).", "r²SCAN single point (16 atoms, 72 k-points): 17 s on 16 vCPUs (Intel Xeon).", "r²SCAN single point with band energies, 2 runs (16 atoms, 16 k-points): 11 s (bands at 28 k-points) and 14 s (bands at 71 k-points) on 16 vCPUs (AMD EPYC).", "r²SCAN+SOC single point with band energies (16 atoms, 16 k-points, with a search for the band edges over many further k-points): 21 s on 16 vCPUs (AMD EPYC).", "Together these used 17 vCPU-minutes."]}}